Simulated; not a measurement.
{"formula": "K3Ag2CoF9", "space_group": "P-1", "property": "magnetic ground state among collinear orders", "method": {"name": "r²SCAN+U (U = 2.3 eV on Co)", "program": "dft", "known_error": "On oxides and halides with a U in our tests, it told rightly whether a magnet has a net moment or is an antiferromagnet in 158 of 184, missed measured ordered moments by 0.3 μB on average, and gave an order to 10 of 11 that really have none. Its competing phases and elements may have used any of our builds. Put on one zero, their energies agreed within 0.13 meV per atom in nine of ten, but about one magnetic run in fifty ended in another state."}, "notes": ["The moments are spins alone, and a site's is that within a sphere whose radius is about 0.4 of its atom's shortest bond.", "A label such as F3 counts that element's sites, in the structure's order.", "With a U, an order of the d orbitals can distort a crystal far more than it really does."], "caution": "Some of these results are doubtful; see the notes after them.", "values": {"magnetic_order": "antiferromagnetic", "kind_of_order_is_decided_in_this_method": false, "net_moment_μB_per_formula_unit": 0.0, "site_moments_μB": {"Ag": [0.28, -0.28], "Co": [3.04, -3.04], "F3": [0.14, -0.14], "F2": [0.09, -0.09], "F4": [0.06, -0.06], "F5": [0.05, -0.05], "F6": [0.12, -0.12]}, "list_of_orders_from_another_structure_or_filling": [{"order": "parallel spins on Co with Ag opposed", "energy_meV_per_magnetic_atom": 0}, {"order": "the ground state's order (spins opposed in half of the Co–Co pairs at 5.98 Å, all at 6.08 Å and all at 7.37 Å)", "energy_meV_per_magnetic_atom": 22}, {"order": "spins opposed in half of the Co–Co pairs at 5.98 Å, none at 6.08 Å and none at 7.37 Å", "energy_meV_per_magnetic_atom": 36}, {"order": "spins opposed in all of the Co–Co pairs at 5.98 Å, none at 6.08 Å and none at 7.37 Å", "energy_meV_per_magnetic_atom": 53}]}, "structure": {"cell": {"a": 5.911, "b": 5.946, "c": 7.412, "alpha": 88.83, "beta": 88.47, "gamma": 61.67}, "sites": [["K", "1a", 0, 0, 0], ["K", "2i", 0.3281, 0.328, 0.7027], ["Ag", "2i", 0.3421, 0.3291, 0.1878], ["Co", "1b", 0, 0, 0.5], ["F", "1c", 0, 0.5, 0], ["F", "1d", 0.5, 0, 0], ["F", "1e", 0.5, 0.5, 0], ["F", "2i", 0.17, 0.7023, 0.3441], ["F", "2i", 0.2238, 0.1317, 0.3993], ["F", "2i", 0.2397, 0.8235, 0.6813]], "relaxed_in": "r²SCAN+U (U = 2.3 eV on Co)", "starting_structure": "a calculated one from the Alexandria database"}, "ground_state": {"method": "r²SCAN+U", "program": "dft", "energy_above_hull_meV_per_atom": 14}, "notes_on_the_results": {"notes": ["By their coarse meshes of k-points, the list's energies can be several meV off.", "The runs in the list of orders had another structure, spin state or filling of the orbitals than the ground state, so their energies don't measure the coupling of its spins.", "The crystal's relaxation began in space group P-3m1 with 15 atoms in the primitive cell, and didn't keep that symmetry.", "The magnetic order is undecided, since the lowest states are too close to rank with confidence. One of them has a net moment of 3.0 μB per formula unit, and the values are for another. Spins are opposed in all of the Co–Co pairs at 5.91 Å and in none at 5.95 Å. The spins form alternating (101) layers, 4.3 Å apart. The pairs that F bridges at over 140° are Ag–F–Co at 4.07 to 4.22 Å (151 to 172°), 2/3 opposed; and Ag–F–Ag at 4.30 to 4.56 Å (180°), 1/3 opposed.", "No state is clearly lower than this one, of those found from 15 collinear starts. The list's distances and energies, per Co, are from rougher runs with fewer k-points, on the structure to which parallel spins first relaxed. With the two compared states relaxed and with the full k-points, this state lies 3.0 meV per Co above the state whose large Co spins are parallel. That is within these runs' error. The list leaves out further states, from +70 up.", "This order ends lower than in the list, after a relaxation that strains the crystal by up to 1.2% and shifts atoms by up to 0.28 Å.", "Parallel spins gain 8.6 meV per Co when they are relaxed from this order's own structure. The comparison of the orders is with that state, on a finer k-mesh than the other final runs', on whose own mesh it lies 3.0 meV per Co below this one.", "The electrons with a U may settle in several states, and this is the lowest that a search found in this cell. The orbitals with a U have less symmetry than the starting structure, and the atoms were free to follow. A run that starts from free atoms' orbitals, with high parallel spins, ends instead in another metallic state with moments of 2.0 μB. That lies 10 meV per atom above the lowest state that a search of the orbitals finds, with both on a starting guess that a learned potential had relaxed and DFT hadn't.", "The crystal comes out as a metal with its U, which suits insulators: a U favours moments, and an order of charges or orbitals that would open a gap can be missed."]}}